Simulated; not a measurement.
{"material": "amorphous Al₅₆B₂₂Y₂₂ oxide", "family": "silicate glasses and oxynitrides", "design": {"base": "Al", "second": "Y", "second_percent": 22, "third": "B", "third_percent": 22, "fourth": null, "fourth_percent": 0, "nitrogen": 0}, "nominal_atomic_percent": {"Al": 22.4, "B": 8.8, "O": 60.0, "Y": 8.8}, "method": "One cell of this glass, which learned potentials quenched from the melt and DFT then relaxed. One cell's values scatter about the glass's. Springs kept the hot anions from pairing. So fast a quench leaves more disorder than a real glass has, and the composition may really crystallise or unmix. VASP then calculated the cells in r²SCAN+rVV10 at one k-point, without spin. A learned potential proposes how the ions follow a strain or a field, and directions in which it slides are pinned. That can leave one cell's modulus a fifth too high. The moduli are Voigt's averages, an upper bound. Neighbours are counted within 1.32 times the cation's usual distance to its three nearest anions, and their means are over the cations. The mean bond length averages each kind of bond's median. The formation energy is from the elements' crystals and molecules, with no correction. The electrons' responses are plain r²SCAN's. The spectrum is of independent electrons on a finer mesh, with the empty bands raised by HSE06's shift. Tauc's line is fitted where α is 30,000 to 200,000 per cm, and no gap is given where it ends well below the cells' lowest transitions. The index is at 633 nm, from ε∞ in a finite field, with that spectrum's dispersion.", "check_against_measurements": {"summary": "Against measurements on dense films and bulk glasses of oxides and oxynitrides, this method's mean error, and its root-mean-square error in a change, were: density 1% low and 5% (45 cases); Young's modulus 18% low and 21% (29 cases); index 1% high and 3% (34 cases); dielectric constant κ 3% low and 37% (76 cases); Tauc gap 13% low and 23% (31 cases, and 1 with no value). Over amorphous materials of all sorts, they were 1% high and 2% for 50 bond lengths, and 1% high and 13% for 53 coordination numbers. No formation energy or thermal conductivity was compared.", "properties": {"density": {"bar": "met", "least_change_taken_as_resolved": "12%"}, "Young's modulus": {"bar": "missed, with an error in a change of 21% (23% among films), against a bar of 11% and 64% for predicting no change", "least_change_taken_as_resolved": "26%"}, "refractive index": {"bar": "missed, with an error in a change of 4.1% among films, against a bar of 3.5% and 19% for predicting no change", "least_change_taken_as_resolved": "7%"}, "dielectric constant κ": {"bar": "missed, with an error in a change of 37% (45% among films), against a bar of 15% and 90% for predicting no change", "least_change_taken_as_resolved": "57%"}, "Tauc gap": {"bar": "missed, with an error in a change of 23%, against a bar of 9% and 39% for predicting no change", "least_change_taken_as_resolved": "26%"}, "mean bond length": {"bar": "missed, with an error in a change of 2.7% among films, against a bar of 2% and 22% for predicting no change", "least_change_taken_as_resolved": "4%"}, "mean coordination number": {"bar": "missed, with an error in a change of 13% (15% among films), against a bar of 10% and 69% for predicting no change", "least_change_taken_as_resolved": "17%"}}}, "atoms_in_the_cell": {"Al": 23, "B": 9, "O": 60, "Y": 8}, "density_g_per_cm3": 3.437, "youngs_modulus_gpa": 124.662, "mean_coordination": 4.625, "mean_bond_length_angstrom": 1.884, "formation_energy_ev_per_atom": -3.205, "static_dielectric_constant": 9.138, "refractive_index": 1.713, "tauc_gap_ev": 6.055, "bulk_modulus_gpa": 102.091, "shear_modulus_gpa": 48.077, "electronic_dielectric_constant": 2.884, "hse06_gap_between_levels_at_gamma_ev": 5.502, "failures": [], "structure_from_the_learned_potential": {"cubic_cell_side_angstrom": 10.501, "positions_angstrom": {"Al": [[5.913, 6.636, 9.161], [9.565, 0.152, 2.298], [7.864, 6.093, 4.504], [5.647, 3.163, 0.806], [6.878, 0.002, 5.425], [1.386, 4.402, 3.102], [7.198, 0.172, 8.406], [1.275, 0.793, 8.206], [1.384, 3.216, 0.353], [6.682, 5.412, 1.594], [3.704, 3.655, 4.988], [0.63, 7.55, 6.934], [4.109, 0.53, 4.477], [3.736, 8.131, 0.201], [7.811, 7.934, 6.93], [1.972, 9.35, 4.347], [6.556, 0.528, 2.391], [3.852, 0.871, 1.005], [1.709, 0.977, 2.636], [4.346, 1.414, 7.167], [3.684, 5.641, 2.371], [6.438, 4.942, 6.531], [0.534, 1.44, 5.198]], "B": [[3.428, 3.102, 9.432], [0.867, 0.576, 0.017], [8.643, 8.418, 3.754], [6.283, 2.689, 8.422], [9.878, 4.877, 1.495], [1.487, 5.114, 5.811], [4.314, 6.124, 5.232], [1.102, 8.536, 9.579], [5.921, 9.687, 0.336]], "O": [[7.347, 3.73, 1.57], [5.816, 1.361, 8.24], [8.969, 4.201, 8.669], [9.351, 6.075, 1.203], [2.046, 0.566, 0.846], [7.555, 8.998, 4.409], [6.67, 3.306, 7.272], [10.298, 3.011, 5.194], [0.98, 1.892, 9.656], [5.825, 0.243, 3.928], [1.897, 5.76, 1.976], [6.344, 9.433, 1.631], [1.442, 8.577, 5.78], [6.436, 3.153, 9.697], [7.247, 7.48, 8.492], [9.182, 8.979, 2.616], [6.865, 6.165, 0.051], [4.499, 9.805, 0.221], [10.157, 0.674, 0.748], [4.15, 6.499, 3.957], [10.019, 4.404, 2.767], [10.471, 1.09, 3.485], [10.408, 7.867, 10.017], [10.351, 4.088, 0.439], [9.456, 7.463, 7.228], [1.537, 2.797, 2.066], [7.894, 1.444, 5.349], [5.044, 10.424, 6.263], [7.794, 4.46, 5.206], [6.828, 6.33, 3.08], [3.896, 2.387, 10.496], [4.22, 2.09, 5.468], [3.72, 9.195, 4.491], [3.193, 4.133, 3.431], [1.289, 9.446, 2.78], [4.942, 4.865, 5.468], [2.454, 4.15, 6.135], [4.317, 7.425, 9.198], [3.875, 6.825, 6.294], [9.161, 7.231, 4.171], [2.042, 8.309, 0.175], [2.926, 0.471, 7.717], [8.132, 1.165, 2.319], [1.092, 5.377, 4.584], [3.843, 3.005, 8.15], [8.429, 1.365, 8.634], [4.984, 4.691, 1.473], [5.484, 5.406, 8.006], [5.581, 1.502, 1.371], [1.197, 5.871, 6.937], [0.23, 1.121, 6.89], [0.875, 10.068, 9.439], [6.765, 9.834, 9.847], [2.523, 4.118, 9.763], [6.957, 6.693, 5.939], [3.522, 0.873, 2.765], [1.653, 8.127, 8.288], [4.273, 7.295, 1.626], [7.45, 9.684, 6.96], [2.067, 0.659, 4.728]], "Y": [[3.276, 5.362, 7.943], [8.665, 2.704, 10.29], [3.477, 8.897, 6.952], [8.64, 2.87, 3.747], [5.447, 8.201, 3.313], [0.526, 7.596, 1.683], [8.931, 2.777, 6.951], [8.935, 6.334, 9.402]]}}, "structure_relaxed_by_dft": {"cubic_cell_side_angstrom": 10.49, "positions_angstrom": {"Al": [[5.901, 6.624, 9.152], [9.55, 0.157, 2.284], [7.864, 6.095, 4.506], [5.639, 3.152, 0.806], [6.871, 0.005, 5.421], [1.374, 4.389, 3.106], [7.199, 0.174, 8.393], [1.269, 0.791, 8.189], [1.381, 3.219, 0.355], [6.674, 5.407, 1.598], [3.702, 3.642, 4.991], [0.627, 7.54, 6.93], [4.106, 0.526, 4.468], [3.728, 8.123, 0.204], [7.801, 7.931, 6.926], [1.971, 9.333, 4.346], [6.558, 0.524, 2.395], [3.854, 0.871, 1.002], [1.711, 0.961, 2.634], [4.346, 1.403, 7.158], [3.674, 5.628, 2.366], [6.429, 4.937, 6.527], [0.533, 1.433, 5.188]], "B": [[3.434, 3.091, 9.417], [0.878, 0.576, 0.014], [8.636, 8.417, 3.742], [6.28, 2.69, 8.413], [9.86, 4.875, 1.498], [1.478, 5.107, 5.803], [4.31, 6.118, 5.225], [1.1, 8.53, 9.576], [5.922, 9.678, 0.34]], "O": [[7.34, 3.728, 1.576], [5.816, 1.357, 8.221], [8.958, 4.21, 8.669], [9.325, 6.072, 1.206], [2.054, 0.566, 0.844], [7.55, 9.0, 4.401], [6.672, 3.31, 7.265], [10.308, 3.016, 5.171], [0.993, 1.893, 9.639], [5.822, 0.255, 3.929], [1.889, 5.739, 1.964], [6.347, 9.419, 1.637], [1.434, 8.565, 5.775], [6.426, 3.148, 9.691], [7.228, 7.472, 8.48], [9.165, 8.976, 2.596], [6.842, 6.155, 0.054], [4.494, 9.788, 0.229], [10.154, 0.673, 0.743], [4.138, 6.488, 3.945], [10.001, 4.4, 2.771], [10.456, 1.069, 3.486], [10.388, 7.868, 10.012], [10.343, 4.091, 0.441], [9.441, 7.455, 7.216], [1.516, 2.782, 2.07], [7.889, 1.452, 5.339], [5.047, 10.4, 6.256], [7.798, 4.466, 5.215], [6.828, 6.323, 3.083], [3.905, 2.381, 10.484], [4.22, 2.076, 5.462], [3.717, 9.182, 4.48], [3.182, 4.124, 3.437], [1.293, 9.434, 2.777], [4.94, 4.854, 5.458], [2.451, 4.145, 6.13], [4.307, 7.414, 9.191], [3.87, 6.823, 6.286], [9.162, 7.231, 4.165], [2.037, 8.306, 0.188], [2.918, 0.472, 7.702], [8.126, 1.176, 2.3], [1.086, 5.383, 4.575], [3.845, 3.001, 8.132], [8.417, 1.383, 8.624], [4.975, 4.677, 1.477], [5.471, 5.398, 7.998], [5.581, 1.495, 1.376], [1.191, 5.862, 6.935], [0.221, 1.11, 6.873], [0.884, 10.054, 9.423], [6.759, 9.829, 9.832], [2.525, 4.112, 9.757], [6.936, 6.7, 5.928], [3.523, 0.866, 2.76], [1.656, 8.102, 8.286], [4.273, 7.275, 1.622], [7.457, 9.678, 6.95], [2.066, 0.656, 4.714]], "Y": [[3.26, 5.367, 7.948], [8.658, 2.708, 10.286], [3.471, 8.881, 6.96], [8.62, 2.875, 3.743], [5.436, 8.189, 3.316], [0.513, 7.592, 1.685], [8.938, 2.799, 6.942], [8.92, 6.337, 9.401]]}}, "run_times": ["melt and quench on the learned potential PET-MAD-S 1.6, 6 runs (100 atoms): 3,457 to 5,034 s each on 4 vCPUs (Intel Xeon).", "r²SCAN+rVV10 relaxation in VASP, 6 runs (100 atoms): 209 to 569 s each on 16 vCPUs (AMD EPYC, Intel Xeon).", "r²SCAN response to a field in VASP, 4 runs (100 atoms): 578 to 1,322 s each on 16 vCPUs (AMD EPYC, Intel Xeon).", "r²SCAN+rVV10 force constants in VASP, 4 runs (100 atoms): 313 to 445 s each on 16 vCPUs (AMD EPYC, Intel Xeon).", "r²SCAN+rVV10 elastic constants in VASP, 5 runs (100 atoms): 629 to 952 s each on 16 vCPUs (AMD EPYC, Intel Xeon).", "HSE06 levels in VASP, 4 runs (100 atoms): 170 to 250 s each on 16 vCPUs (AMD EPYC).", "r²SCAN optical spectrum in VASP, 4 runs (100 atoms): 518 to 638 s each on 16 vCPUs (AMD EPYC).", "r²SCAN+rVV10 elastic constants in VASP, with no result: 555 s on 16 vCPUs (AMD EPYC)."]}